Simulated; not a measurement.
{"formula": "V2Pd8Pt", "space_group": "C2/m", "property": "relaxed structure and formation energy", "method": {"name": "r²SCAN", "program": "dft", "known_error": "On magnetic metals in our tests, it missed measured formation enthalpies by 0.08 eV per atom and volumes by 2% on average. Its competing phases and elements may have used any of our builds. Put on one zero, their energies agreed within 0.13 meV per atom in nine of ten, but about one magnetic run in fifty ended in another state."}, "notes": ["A learned potential took the relaxation's first steps, and DFT finished it. No distortion of lower symmetry was looked for, except any that an order of spins or orbitals brings, so the crystal may be unstable against one.", "The values with spin–orbit coupling rest on a further run, with no atom moved and the spins started along c. All the others leave it out.", "The hull is built from a list of measured and predicted phases of these elements, in the same method. Most of those were relaxed by a learned potential and then loosely by DFT, which in a few left the potential's cell as it was.", "In our tests the cohesive energies of 22 transition metals missed by 0.4 eV per atom on average, and a compound carries its elements' errors in proportion.", "The states at the Fermi level are averaged over about 0.1 eV.", "A label such as Pd1 counts that element's sites, in the structure's order.", "The formation energy is relative to bcc V, fcc Pd (ferromagnetic in r²SCAN, unlike the real metal; the moments lower that metal by about 10 meV per Pd atom) and fcc Pt.", "Our list of phases has no other structure of this formula, so none was compared.", "r²SCAN can give a metal moments that are too large, or that the real one lacks, and can choose the wrong order."], "values": {"formation_energy_eV_per_atom": -0.217, "energy_above_hull_meV_per_atom": 54, "cohesive_energy_eV_per_atom": 4.56, "band_gap_eV": 0.0, "states_at_fermi_level_per_eV_per_atom": 0.77, "unenhanced_sommerfeld_coefficient_mJ_per_K2_per_mol_of_atoms": 1.82, "density_g_per_cm3": 11.81, "volume_Å3_per_atom": 14.68, "magnetic_order": "ferromagnetic", "kind_of_order_is_decided_in_this_method": true, "net_moment_μB_per_formula_unit": 3.2, "formation_energy_with_spin_orbit_eV_per_atom": -0.215, "band_gap_with_spin_orbit_eV": 0.0, "states_at_fermi_level_with_spin_orbit_per_eV_per_atom": 0.76, "dimensions_of_bonding": 3, "is_polar": false, "nearest_neighbours_Å": {"V–Pd": 2.65, "Pd–Pt": 2.73}, "neighbours": {"V": "10 Pd at 2.65 to 2.74 Å and 2 V at 2.86 Å [cuboctahedron]", "Pd1": "3 V (2 at 2.67 and 1 at 2.71 Å), 8 Pd at 2.70 to 2.91 Å and 1 Pt at 2.78 Å [cuboctahedron]", "Pd2": "3 V (1 at 2.69 and 2 at 2.74 Å), 8 Pd at 2.70 to 2.79 Å and 1 Pt at 2.73 Å [cuboctahedron]", "Pd3": "3 V (1 at 2.65 and 2 at 2.67 Å), 7 Pd at 2.70 to 2.85 Å and 2 Pt at 2.83 Å [cuboctahedron]", "Pd4": "1 V at 2.65 Å, 9 Pd at 2.73 to 2.85 Å and 2 Pt at 2.77 Å [cuboctahedron]", "Pt": "12 Pd at 2.73 to 2.83 Å [cuboctahedron]"}, "shortest_distances_of_other_pairs_Å": {"V–Pt": 3.85, "Pt–Pt": 3.92}, "lowest_mixture_of_other_formulas": [{"formula": "VPd8", "space_group": "I4/mmm", "share_of_atoms": 0.545, "formation_energy_eV_per_atom": -0.173, "structure_is_by_analogy": true}, {"formula": "VPdPt", "space_group": "Cmcm", "share_of_atoms": 0.273, "formation_energy_eV_per_atom": -0.498, "structure_is_from": "our own calculations"}, {"formula": "VPd5", "space_group": "Cmmm", "share_of_atoms": 0.182, "formation_energy_eV_per_atom": -0.224, "structure_is_from": "Alexandria"}], "energy_above_that_mixture_meV_per_atom": 54}, "structure": {"cell": {"a": 13.9, "b": 3.918, "c": 6.168, "beta": 105.99}, "sites": [["V", "4i", 0.2753, 0, 0.3565], ["Pd", "4i", 0.0981, 0, 0.4584], ["Pd", "4i", 0.1821, 0, 0.9129], ["Pd", "4i", 0.356, 0, 0.7985], ["Pd", "4i", 0.452, 0, 0.2711], ["Pt", "2a", 0, 0, 0]], "relaxed_in": "r²SCAN", "before_relaxation": {"source": "a calculated one from the Alexandria database", "space_group": "C2/m", "cell": {"a": 14.004, "b": 3.945, "c": 6.224, "beta": 106.17}, "sites": [["V", "4i", 0.2761, 0, 0.3541], ["Pd", "4i", 0.0993, 0, 0.4583], ["Pd", "4i", 0.1823, 0, 0.9124], ["Pd", "4i", 0.355, 0, 0.7965], ["Pd", "4i", 0.4521, 0, 0.2708], ["Pt", "2a", 0, 0, 0]]}}, "run_times": {"relaxation_and_ground_state": ["The learned potential PET-OMat, first guess at the structure, which DFT may not use (11 atoms): 8 s on 4 vCPUs (Intel Xeon).", "r²SCAN single point, 2 runs (11 atoms): 20 s (200 k-points, light settings) and 29 s (72 k-points, spin-polarised) on 4 vCPUs (Intel Xeon).", "r²SCAN single point, 21 runs (spin-polarised): from 9 s (11 atoms, 288 k-points, light settings) to 2.5 min (22 atoms, 320 k-points) on 16 vCPUs, summing to 14 min.", "r²SCAN relaxation, 2 runs (spin-polarised): 30 s (11 atoms, 240 k-points, 5 steps) and 2.5 min (22 atoms, 320 k-points, 4 steps) on 16 vCPUs.", "r²SCAN single point with band energies (11 atoms, 640 k-points, bands at 404 k-points, spin-polarised): 47 s on 16 vCPUs (Intel Xeon).", "r²SCAN single point with density of states (11 atoms, 135 k-points, 1,080-point k-mesh for the density of states, spin-polarised): 22 s on 16 vCPUs (Intel Xeon).", "r²SCAN+SOC single point with density of states (11 atoms, 135 k-points, 1,080-point k-mesh for the density of states): 2.2 min on 16 vCPUs (Intel Xeon).", "Together these used 5.4 vCPU-hours."]}}